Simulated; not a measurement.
{"material": "amorphous Al₄₄Y₂₃Hf₁₉Ti₁₄ oxide", "nominal_atomic_percent": {"Al": 16.51, "Hf": 7.13, "O": 62.48, "Ti": 5.25, "Y": 8.63}, "how_its_cells_were_made": "The learned potential PET-MAD-S 1.6 cooled 6 melts of about 101 atoms (starting temperature 3200 to 4000 K) at 71 to 87 K/ps, with its pressure corrected to DFT's, to 45% of their starting temperature, and then to 300 K in a few ps. VASP, in r²SCAN+rVV10 without spin, then relaxed each glass's atoms and volume at 0 K. Springs kept the hot anions from pairing. So fast a quench leaves more disorder than a real glass has, and the composition may really crystallise or unmix.", "cell": "Number 6 of 6. One cell's values scatter about the glass's.", "atoms_in_the_cell": {"Al": 16, "Hf": 7, "O": 62, "Ti": 6, "Y": 8}, "structure": {"method": "A learned potential's quench, last relaxed in r²SCAN+rVV10 by our DFT code.", "cubic_cell_side_angstrom": 10.777, "positions_angstrom": {"Al": [[2.49, 2.11, 7.26], [4.2, 3.22, 9.34], [9.3, 0.02, 2.15], [7.28, 0.73, 4.79], [6.34, 8.15, 2.02], [1.22, 5.76, 7.52], [10.44, 0.78, 7.74], [0.03, 8.76, 6.45], [1.28, 8.28, 10.4], [4.68, 0.74, 7.28], [1.12, 3.78, 10.04], [7.59, 10.2, 10.58], [1.07, 9.5, 2.42], [6.42, 2.26, 0.14], [10.46, 1.28, 0.1], [8.49, 9.04, 4.47]], "Hf": [[9.72, 6.63, 9.09], [10.14, 3.1, 5.95], [2.32, 0.18, 10.1], [2.74, 10.29, 4.63], [8.61, 3.91, 10.26], [6.85, 8.88, 7.39], [6.79, 6.12, 3.93]], "O": [[9.14, 0.1, 0.35], [3.95, 8.7, 5.18], [9.91, 8.14, 5.04], [8.61, 5.45, 3.31], [7.44, 2.43, 9.54], [0.36, 0.63, 9.32], [5.26, 7.27, 3.34], [10.53, 3.49, 4.0], [2.38, 8.65, 3.23], [9.86, 1.73, 2.01], [5.12, 2.15, 8.3], [6.3, 4.63, 6.7], [1.36, 1.41, 0.69], [3.45, 1.04, 5.89], [1.16, 0.16, 3.5], [2.8, 3.55, 3.87], [0.2, 7.21, 7.43], [7.37, 3.5, 1.07], [10.33, 2.97, 10.29], [4.86, 3.07, 0.21], [7.28, 7.02, 5.67], [6.68, 6.4, 1.58], [8.17, 7.35, 8.05], [3.06, 0.7, 8.25], [8.33, 2.25, 5.15], [0.5, 5.12, 8.99], [6.03, 4.25, 3.47], [3.39, 3.57, 6.56], [5.19, 9.46, 2.16], [9.19, 5.72, 0.06], [3.4, 5.95, 2.31], [7.39, 9.82, 5.67], [2.0, 6.75, 10.77], [9.91, 10.06, 7.1], [2.86, 6.29, 7.39], [5.4, 7.22, 7.61], [7.69, 8.02, 3.27], [3.94, 0.44, 0.41], [2.42, 3.05, 9.07], [4.68, 4.87, 8.99], [1.58, 9.55, 0.77], [2.2, 9.07, 9.16], [10.13, 9.23, 2.31], [0.89, 4.64, 6.19], [6.03, 1.29, 6.05], [9.29, 2.12, 7.56], [6.55, 0.63, 0.68], [7.38, 9.99, 8.88], [8.35, 4.85, 8.54], [0.28, 6.5, 2.36], [5.07, 9.83, 7.49], [0.84, 1.82, 6.7], [6.34, 1.42, 3.36], [7.46, 8.75, 0.76], [10.32, 8.02, 10.29], [9.07, 4.89, 6.05], [1.57, 4.13, 0.95], [1.65, 9.39, 6.11], [3.71, 0.9, 3.24], [1.93, 6.35, 4.58], [4.3, 5.73, 5.24], [8.48, 10.66, 3.68]], "Ti": [[7.74, 5.78, 6.94], [2.72, 4.75, 5.22], [4.66, 5.6, 7.35], [1.77, 5.87, 1.51], [3.53, 7.32, 4.0], [4.98, 0.36, 1.9]], "Y": [[1.28, 2.29, 2.67], [5.19, 4.9, 1.51], [4.73, 2.44, 4.5], [3.33, 8.52, 7.4], [10.48, 5.98, 4.46], [8.33, 3.19, 3.1], [9.08, 7.31, 1.54], [7.16, 2.65, 7.4]]}}, "density": {"method": "The volume that VASP's r²SCAN+rVV10 gave after the learned potential's quench.", "known_error": "It was 4% from the measured density (root mean square) in 45 oxide glasses and dense films.", "g_per_cm3": 4.87}, "thermal_conductivity": {"method": "Calculated by the harmonic theory of Allen and Feldman, in r²SCAN+rVV10 without spin, by our plane-wave PAW DFT code. That relaxed the cell's atoms again at its volume, to 0.003 eV/Å, and found its force constants by perturbation theory, at 500 eV and Γ. They were interpolated to 4×4×4 wavevectors, with the long-ranged forces of the Born charges. A mode's diffusivity sums its couplings to the others by the heat flux, and we gave that sum's delta function a Gaussian's standard deviation of 1.2 meV, which is four spacings of the lower half of the modes. The modes have Bose–Einstein statistics, and the structure is frozen at every temperature. Anharmonicity, the long free paths of sound waves, any electrons' heat and a film's interfaces are left out.", "known_error": "It usually reads low, and it failed its check on films. For about 55 bulk oxide glasses at room temperature, it gave a median 0.8 of the measured value, and 0.65 to 1.1 for eight in ten. About a quarter of those were measured as diffusivities, which we multiplied by our own heat capacities. For 19 oxide and nitride films the median was 0.8 too, but that range was 0.5 to 1.6, and it predicted the changes between one laboratory's films no better than assuming none. In–Zn and In–Ga–Zn oxides read 0.45 to 0.75, and no oxide of Hf or Zr could be checked. Other temperatures are nearly unchecked, and the cold values can be much lower still, as Si₃N₄'s was at 100 K.", "at_300_k_w_per_m_k": 0.92, "along_x_y_and_z_at_300_k_w_per_m_k": [0.929, 0.936, 0.895], "by_temperature_w_per_m_k": {"100 K": 0.426, "150 K": 0.61, "200 K": 0.747, "250 K": 0.847, "300 K": 0.92, "400 K": 1.01, "500 K": 1.07, "600 K": 1.1}}, "dielectric_response": {"method": "Perturbation theory in r²SCAN+rVV10 by our DFT code, on a shifted 2×2×2 mesh, with the ions' part from the harmonic modes at Γ. One soft mode can dominate that part in a cell.", "known_error": "These weren't themselves checked against measurements. In 356 oxide cells both constants were a median 2% above those of a method in VASP, whose static constant erred by about 25% against measured oxides. That one was 1.6 to 1.8 times too high for five of nine films with much La or Zr, and only 0.4 to 0.6 of the four highest measured constants, those of Nb₂O₅, SrTa₂O₆, LaLuO₃ and a bismuth borate.", "electronic_dielectric_constant": 3.57, "static_dielectric_constant": 13.0, "mean_born_charges_e": {"Al": 2.91, "Hf": 4.69, "O": -2.17, "Ti": 4.19, "Y": 3.75}}, "run_times": ["r²SCAN+rVV10 relaxation, perturbation theory with a field and Allen–Feldman sums in our DFT code (99 atoms): 495 s on 16 vCPUs (AMD EPYC)."]}